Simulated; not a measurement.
{"formula": "SrMg4Sn2", "space_group": "P4_2/mnm", "property": "optical response and colour of a metal", "method": {"name": "r²SCAN", "program": "dft", "known_error": "In our tests on 21 metals, its reflectance near 633 nm missed the measured one by 4 percentage points in the median, but by 19 to 28 in copper, TiN and AuAl₂, and in an earlier test by 38 in VN."}, "notes": ["The spectrum is that of independent particles, without local fields or spin–orbit coupling. The free electrons' damping isn't calculated, but taken as 0.1 eV. The transitions between bands are smeared by 0.1 eV, and their lifetimes, which would smooth peaks and dips, are left out.", "A reflectance is a flat surface's at normal incidence, and the colour is that of its mirror reflection in daylight. They and ε are means over polarisations. The film is free-standing and has that mean ε, and the sunlight is AM1.5G. The sphere is far smaller than the wavelength, and a value for a range is a mean over photon energy. The dip is the lowest clear local minimum from 390 to 750 nm, and its place is only rough.", "The lowest plasmon is taken as the first energy at which ε₁ rises through zero with an ε₂ under 2, or under 5 if that zero is sharp. The strongest peak of energy loss can lie far higher. Over 8 eV ε₁ often grazes zero, so the plasmon can be many eV wide, and another zero could have counted. Its energy hasn't been tested against measurement."], "structure": {"cell": {"a": 8.939, "c": 4.61}, "sites": [["Sr", "2a", 0, 0, 0], ["Mg", "8i", 0.1566, 0.5888, 0], ["Sn", "4f", 0.2862, 0.2862, 0]], "relaxed_in": "r²SCAN", "starting_structure": "a calculated one from the Alexandria database"}, "values": {"unscreened_plasma_energy_of_free_electrons_eV": 2.88, "least_unscreened_plasma_energy_over_polarisations_eV": 2.57, "polarisation_of_plasmon_and_onset": "across c", "lowest_plasmon_eV": 11.75, "interband_onset_eV": null, "reflectance_percent": {"450 nm": 60, "550 nm": 61, "633 nm": 55, "650 nm": 55}, "permittivity_at_633_nm": {"ε1": 4.8, "ε2": 25}, "dip_in_reflectance": {"wavelength_nm": 630, "reflectance_percent": 55}, "interband_ε2": {"0.5 eV": 34, "0.75 eV": 30, "1 eV": 25, "1.25 eV": 21, "1.5 eV": 30, "2 eV": 26, "3 eV": 16, "5 eV": 3.7}, "colour_CIELAB": {"L*": 82, "a*": -3, "b*": -1, "C*": 3}, "sunlight_absorbed_by_an_opaque_piece_percent": 42, "daylight_through_a_10_nm_film_percent": 16, "width_of_hyperbolic_range_eV": 0.0, "absorption_of_a_small_sphere_in_water_um2_per_um3": {"400 to 700 nm": 13, "700 to 1350 nm": 4.1}, "mean_interband_ε2_from_800_to_2500_nm": 28}, "ground_state": {"method": "r²SCAN", "program": "dft", "energy_above_hull_meV_per_atom": 17, "magnetic_order": "none"}, "notes_on_the_results": {"notes": ["The free electrons' plasma energy is 2.88 eV (3.0 across c and 2.6 along c). The plasmon is given for light polarised across c, where the crystal conducts best. That polarisation's ε₁ first rises through zero at 0.46 eV, but with an ε₂ of 47 that is too damped to count as a plasmon. The lowest zero that is sharp, or has little loss, is the plasmon at 11.75 eV.", "Up to 8 eV, the mean ε₂ of the transitions between bands has a local peak of 32 at 1.6 eV. For light polarised across c, the ε₂ of the transitions between bands is already over 1 at 0.3 eV, the lowest energy that is looked at, so no onset is given. A clear window, in which it stays under 1 just above the plasmon, is looked for only where the plasmon lies under 5 eV.", "The absorption of a small sphere of it in water has no strong, clear peak between 0.5 and 5 eV, but rises to 130 μm² per μm³ by 5 eV. The sphere's plasmon needs ε₁ near −3.5 and a small ε₂.", "From 1.65 eV to 1.92 eV, ε₁ is negative for one polarisation and positive for another, and that is the widest of several such stretches. But to count as hyperbolic it has to be larger in size than ε₂ in both, and no such range is 0.05 eV wide. Within that stretch it comes nearest at 1.76 eV, where ε is −3.7 + 27i across c and 12 + 27i along c."]}, "run_times": {"this_property": ["r²SCAN single point with independent-particle optics (14 atoms, 160 k-points, 80-point k-mesh for the optics, 191 bands, k·p interpolation between the k-points): 2.1 min on 4 vCPUs (AMD EPYC)."]}}